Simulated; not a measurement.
{"formula": "Ti2Ga0.75Sn0.25C", "space_group": "P6_3/mmc", "property": "random alloy", "of": {"alloy": "Ti2Ga1-xSnxC", "x": 0.25}, "method": {"name": "r²SCAN on a special quasirandom cell of 64 atoms, at 0 K and without the entropy of mixing", "program": "The DFT code, and icet 4.0 for the arrangement", "known_error": "We have no test on such alloys, and in our tests on eight alloys of two metals, the mixing energy missed the measured or fitted one by 17 meV per atom on average, and by 48 in Cu–Au."}, "notes": ["Neither end member was found to have moments, and the cell was calculated without spin.", "The cell holds only 4 Sn atoms, so it is a rough stand-in for a random alloy.", "The distances are means over each shared site's 12 nearest atoms.", "Our list of phases has no other structure of this formula, so none was compared.", "r²SCAN puts grey tin, the reference for Sn, about 0.1 eV per atom too far below white tin, the metal (against the real difference in Mehl et al., arXiv:2010.07168). So a metal's formation energy can be about 0.1 eV too high for each Sn atom, as our fit to measured intermetallics also finds, with a wide scatter. That changes its energy above the hull only where elemental Sn is a competing phase."], "structure": {"cell": {"a": 3.088, "c": 13.48}, "sites": [["Ti", "4f", "1/3", "2/3", 0.5841], [{"Ga": 0.75, "Sn": 0.25}, "2c", "1/3", "2/3", 0.25], ["C", "2a", 0, 0, 0]], "relaxed_in": "r²SCAN", "starting_structure": "one between the relaxed Ti2GaC and Ti2SnC, both begun in the structure of Ti2GaC, which is a calculated one from the Materials Project"}, "values": {"mixing_energy_meV_per_atom": -16.3, "interaction_parameter_eV_per_shared_site": -0.347, "formation_energy_eV_per_atom": -0.856, "density_g_per_cm3": 5.66, "volume_Å3_per_atom": 13.92, "volume_above_vegards_law_percent": 0.0, "mean_nearest_neighbour_distances_Å": {"Ti–Ga": 2.85, "Ti–Sn": 2.89, "Ga–Ga": 3.06, "Ga–Sn": 3.12, "Sn–Sn": 3.2}}, "ground_state": {"method": "r²SCAN", "program": "dft", "energy_above_hull_meV_per_atom": 0}, "notes_on_the_results": {"notes": ["The mixing energy takes the end members on the cell's own k-points, and would be −16.1 meV per atom with them on their usual meshes. In our tests on small cells of metals, the k-points left errors of up to 4 meV per atom in the mixing energy.", "The structure is the supercell's average, in Ti2GaC's symmetry, and the atoms lie up to 0.10 Å from its sites. A learned potential took the relaxation's first steps, and DFT finished it.", "The formation energy is relative to ω-Ti (lower in r²SCAN than its usual form), α-Ga, grey Sn and graphite."]}, "run_times": {"this_property": ["r²SCAN single point, 12 runs (8 atoms): from 5 s (432 k-points, light settings) to 44 s (960 k-points) on 4 vCPUs, summing to 2.8 min.", "r²SCAN single point (64 atoms, 120 k-points): 4.0 min on 16 vCPUs (AMD EPYC).", "r²SCAN relaxation, 2 runs (8 atoms, 432 k-points, 6 steps): 12 to 17 s each on 4 vCPUs.", "r²SCAN relaxation, 2 runs: 10 s (8 atoms, 1,024 k-points, 5 steps) and 3.6 min (64 atoms, 60 k-points, 4 steps) on 16 vCPUs (AMD EPYC).", "r²SCAN single point with band energies, 2 runs (8 atoms, bands at 164 k-points): 13 s (507 k-points) and 15 s (441 k-points) on 4 vCPUs.", "The learned potential PET-MAD, first guess at the structure, which DFT may not use (8 atoms): 10 s on 4 vCPUs (Intel Xeon).", "The learned potential PET-MAD, relaxations of the shaken end members, with the choice of their supercell (64 atoms): 29 s on 4 vCPUs (AMD EPYC).", "icet and the learned potential PET-MAD, search for a special quasirandom structure, and its relaxation to start DFT from (64 atoms): 34 s on 4 vCPUs (AMD EPYC).", "Together these used 2.4 vCPU-hours.", "Its runs, timed or not, include those on its pure end members."]}}